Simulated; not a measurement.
{"formula": "HfZnGa", "space_group": "P6_3/mmc", "property": "relaxed structure and formation energy", "method": {"name": "r²SCAN", "program": "dft", "known_error": "On alloys and other crystals with few anions or none in our tests, it missed measured formation enthalpies by 0.05 eV per atom and volumes by 1.5% on average. Its competing phases and elements may have used any of our builds. Put on one zero, their energies agreed within 0.13 meV per atom in nine of ten, but about one magnetic run in fifty ended in another state."}, "notes": ["A learned potential took the relaxation's first steps, and DFT finished it. No distortion of lower symmetry was looked for, except any that an order of spins or orbitals brings, so the crystal may be unstable against one.", "The values with spin–orbit coupling rest on a further run, with no atom moved. All the others leave it out.", "The hull is built from a list of measured and predicted phases of these elements, in the same method. Most of those were relaxed by a learned potential and then loosely by DFT, which in a few left the potential's cell as it was.", "In our tests the cohesive energies of 22 transition metals missed by 0.4 eV per atom on average, and a compound carries its elements' errors in proportion.", "The states at the Fermi level are averaged over about 0.1 eV.", "The formation energy is relative to hcp Hf, hcp Zn and α-Ga."], "structure": {"cell": {"a": 4.258, "c": 6.327}, "sites": [["Hf", "2a", 0, 0, 0], ["Zn", "2c", "1/3", "2/3", 0.25], ["Ga", "2d", "1/3", "2/3", 0.75]], "relaxed_in": "r²SCAN", "before_relaxation": {"source": "a calculated one from the Alexandria database", "space_group": "P6_3/mmc", "cell": {"a": 4.293, "c": 6.385}, "sites": [["Hf", "2a", 0, 0, 0], ["Zn", "2c", "1/3", "2/3", 0.25], ["Ga", "2d", "1/3", "2/3", 0.75]]}}, "values": {"formation_energy_eV_per_atom": -0.441, "energy_above_hull_meV_per_atom": 17, "cohesive_energy_eV_per_atom": 4.0, "band_gap_eV": 0.0, "states_at_fermi_level_per_eV_per_atom": 0.31, "unenhanced_sommerfeld_coefficient_mJ_per_K2_per_mol_of_atoms": 0.74, "density_g_per_cm3": 10.48, "volume_Å3_per_atom": 16.56, "magnetic_order": "none", "formation_energy_with_spin_orbit_eV_per_atom": -0.44, "band_gap_with_spin_orbit_eV": 0.0, "states_at_fermi_level_with_spin_orbit_per_eV_per_atom": 0.32, "dimensions_of_bonding": 3, "is_polar": false, "nearest_neighbours_Å": {"Zn–Ga": 2.46, "Hf–Zn": 2.92}, "neighbours": {"Hf": "6 Zn at 2.92 Å, 6 Ga at 2.92 Å and 2 Hf at 3.16 Å", "Zn": "5 Ga (3 at 2.46 and 2 at 3.16 Å) and 6 Hf at 2.92 Å", "Ga": "5 Zn (3 at 2.46 and 2 at 3.16 Å) and 6 Hf at 2.92 Å"}, "lowest_mixture_of_other_formulas": [{"formula": "HfZn2Ga", "space_group": "P4/mmm", "share_of_atoms": 0.667, "formation_energy_eV_per_atom": -0.385, "structure_is_from": "the Materials Project"}, {"formula": "HfGa", "space_group": "I4_1/amd", "share_of_atoms": 0.333, "formation_energy_eV_per_atom": -0.604, "structure_is_by_analogy": true}], "energy_above_that_mixture_meV_per_atom": 17}, "notes_on_the_results": {"notes": ["The HfGa in the mixture lies 29 meV per atom below a measured form, which is in space group Pbcm (COD 1522450).", "Another structure of this formula, one built by analogy with a form of HfZnAl, in space group Imma, lies 34 meV per atom above the crystal.", "No lower state came from starting with parallel spins."]}, "run_times": {"relaxation_and_ground_state": ["The learned potential PET-MAD, first guess at the structure, which DFT may not use (6 atoms): 12 s on 4 vCPUs (AMD EPYC).", "r²SCAN single point, 5 runs (6 atoms): from 6 s (384 k-points, light settings) to 11 s (384 k-points, spin-polarised, light settings) on 4 vCPUs, summing to 45 s.", "r²SCAN relaxation (6 atoms, 486 k-points, 5 steps): 14 s on 4 vCPUs (Intel Xeon).", "r²SCAN single point with band energies (6 atoms, 567 k-points, bands at 198 k-points): 13 s on 4 vCPUs (AMD EPYC).", "r²SCAN single point with density of states (6 atoms, 245 k-points, 1,960-point k-mesh for the density of states): 11 s on 4 vCPUs (AMD EPYC).", "r²SCAN+SOC single point with density of states (6 atoms, 245 k-points, 1,960-point k-mesh for the density of states): 15 s on 16 vCPUs (AMD EPYC).", "Together these used 10 vCPU-minutes."]}}